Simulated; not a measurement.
{"formula": "Rh2InSn2", "space_group": "Pmmn", "property": "optical response and colour of a metal", "method": {"name": "r²SCAN", "program": "dft", "known_error": "In our tests on 21 metals, its reflectance near 633 nm missed the measured one by 4 percentage points in the median, but by 19 to 28 in copper, TiN and AuAl₂, and in an earlier test by 38 in VN."}, "notes": ["The spectrum is that of independent particles, without local fields or spin–orbit coupling. The free electrons' damping isn't calculated, but taken as 0.1 eV. The transitions between bands are smeared by 0.1 eV, and their lifetimes, which would smooth peaks and dips, are left out.", "A reflectance is a flat surface's at normal incidence, and the colour is that of its mirror reflection in daylight. They and ε are means over polarisations. The film is free-standing and has that mean ε, and the sunlight is AM1.5G. The sphere is far smaller than the wavelength, and a value for a range is a mean over photon energy.", "The lowest plasmon is taken as the first energy at which ε₁ rises through zero with an ε₂ under 2, or under 5 if that zero is sharp. The strongest peak of energy loss can lie far higher. Over 8 eV ε₁ often grazes zero, so the plasmon can be many eV wide, and another zero could have counted. Its energy hasn't been tested against measurement."], "structure": {"origin_choice": 2, "cell": {"a": 4.417, "b": 4.533, "c": 9.691}, "sites": [["Rh", "2a", 0.25, 0.25, 0.0078], ["Rh", "2a", 0.25, 0.25, 0.3331], ["In", "2b", 0.25, 0.75, 0.176], ["Sn", "2b", 0.25, 0.75, 0.4963], ["Sn", "2b", 0.25, 0.75, 0.8291]], "relaxed_in": "r²SCAN", "starting_structure": "a calculated one from the Alexandria database"}, "values": {"unscreened_plasma_energy_of_free_electrons_eV": 4.23, "least_unscreened_plasma_energy_over_polarisations_eV": 3.37, "polarisation_of_plasmon_and_onset": "along a", "lowest_plasmon_eV": 13.52, "interband_onset_eV": null, "reflectance_percent": {"450 nm": 49, "550 nm": 51, "633 nm": 51, "650 nm": 52}, "permittivity_at_633_nm": {"ε1": 0.66, "ε2": 16}, "interband_ε2": {"0.5 eV": 43, "0.75 eV": 34, "1 eV": 29, "1.25 eV": 27, "1.5 eV": 25, "2 eV": 16, "3 eV": 11, "5 eV": 12}, "colour_CIELAB": {"L*": 77, "a*": -1, "b*": 2, "C*": 2}, "sunlight_absorbed_by_an_opaque_piece_percent": 43, "daylight_through_a_10_nm_film_percent": 26, "width_of_hyperbolic_range_eV": 0.0, "absorption_of_a_small_sphere_in_water_um2_per_um3": {"400 to 700 nm": 18, "700 to 1350 nm": 5.6}, "mean_interband_ε2_from_800_to_2500_nm": 31}, "ground_state": {"method": "r²SCAN", "program": "dft", "energy_above_hull_meV_per_atom": 44, "magnetic_order": "none"}, "notes_on_the_results": {"notes": ["The free electrons' plasma energy is 4.23 eV (4.7 along a, 4.5 along b and 3.4 along c). The plasmon is given for light polarised along a, where the crystal conducts best. That polarisation's ε₁ first rises through zero at 3.30 eV, but with an ε₂ of 7.7 that is too damped to count as a plasmon. The lowest zero that is sharp, or has little loss, is the plasmon at 13.52 eV.", "Up to 8 eV, the mean ε₂ of the transitions between bands has a local peak of 12 at 5.0 eV. For light polarised along a, the ε₂ of the transitions between bands is already over 1 at 0.3 eV, the lowest energy that is looked at, so no onset is given. A clear window, in which it stays under 1 just above the plasmon, is looked for only where the plasmon lies under 5 eV.", "At 633 nm, by axis, ε is −3.0 + 14i along a, −3.1 + 14i along b and 8.1 + 20i along c. Depending on the polarisation, it reflects 52% along a, 53% along b and 49% along c, a contrast of 4 points.", "The absorption of a small sphere of it in water has no strong, clear peak between 0.5 and 5 eV, but rises to 38 μm² per μm³ by 5 eV. The sphere's plasmon needs ε₁ near −3.5 and a small ε₂.", "From 1.12 eV to 2.35 eV, ε₁ is negative for one polarisation and positive for another, and that is the widest of several such stretches. But to count as hyperbolic it has to be larger in size than ε₂ in both, and no such range is 0.05 eV wide. Within that stretch it comes nearest at 1.84 eV, where ε is −5.4 + 15i along a, −5.7 + 15i along b and 6.8 + 19i along c."]}, "run_times": {"this_property": ["r²SCAN single point with independent-particle optics (10 atoms, 294 k-points, 147-point k-mesh for the optics, 153 bands, k·p interpolation between the k-points): 1.9 min on 4 vCPUs (AMD EPYC)."]}}